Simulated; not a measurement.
{"material": "amorphous Dy₀.₉Si₀.₁O₁.₅₅ on 4H-SiC", "family": "amorphous insulators on GaN and silicon carbide", "design": {"channel": "4H-SiC", "host": "Dy", "guest": "Si", "share": 0.1, "nitrogen": 0}, "what": "one periodic stack of amorphous Dy₀.₉Si₀.₁O₁.₅₅ and 4H-SiC(0001), with two interfaces", "formula": "Dy32C120H24O68Si124", "method": "Quenched from the melt with the learned potential PET-MAD, and partly relaxed in r²SCAN (our DFT code) with the channel's inner planes held. The barriers use this stack's line-up, HSE06 edges for the channel, and dielectric-dependent PBE0 edges for the vibrating glass. The channel is two mirrored halves, whose backs are capped with hydrogen and face each other across a gap.", "check_against_measurements": {"summary": "Barriers for holes were compared with 18 photoemission values from three groups, mostly of simple oxides on GaN. A change of insulator within one group's values was 0.63 eV off, against 1.03 eV for predicting no change, but among the metal oxides alone it was hardly better than predicting no change. Barriers for electrons failed the same check (1.6 eV off, no better than no change), and oxynitrides, the interface's own dipole and the other properties are unchecked.", "properties": {"barrier for holes": {"bar": "missed, with an error in a change of 0.63 eV, where 0.5 was allowed and predicting no change gives 1.03", "least_change_taken_as_resolved": "0.65 eV"}}, "failed": {"barrier for electrons": "an error in a change of 1.63 eV, against a bar of 0.50 and 1.60 for predicting no change"}}, "known_limit": "Against 12 measured cases on GaN and SiC, ten of this method's conduction edges were within about 0.8 eV, as often high as low. MgO's was about 3 eV too low, and that of an oxide of Al and Ti 1.5 eV too high. So a change in the barrier for electrons between insulators was no better than predicting none. Where our DFT code holds a lanthanide's 4f shell in the core, it uses pslibrary's PAW files with an added f projector. That projector was set by agreement with VASP, so a repeat in VASP isn't wholly independent.", "caveats": ["The learned potential treated Dy as Y. DFT has Dy with its 4f shell in the core, so the edges leave out any 4f levels.", "By our own rule, a cell is partly crystallised if its cations' strongest Bragg peak is over half a perfect crystal's. Glassy ones have 0.15 to 0.4 of it, and some lie between.", "The hybrid's gaps of these glasses can miss those of real films by about 2 eV either way. Silica's is 9.9 eV against a measured 8.9 (Afanas'ev and Stesmans, 2000), and MgO's barriers on GaN are 2.3 eV for holes and 0.1 for electrons, against a measured 1.2 and 2.8 (Supardan and colleagues, 2019)."], "quench_ps": 13.8, "partly_crystallised": false, "strongest_bragg_peak_of_the_cations": 0.45, "barriers_ev": {"electrons": 0.979, "holes": 1.51}, "r2scan_gap_at_one_k_point_ev": 1.64, "largest_force_left_ev_angstrom": 0.193, "structure_from_learned_potential": {"lattice_angstrom": [[9.228, 5.328, 0.0], [-9.228, 5.328, 0.0], [0.0, 0.0, 44.985]], "sites_fractional": [["Si", 0.9991, 0.4994, 0.6099], ["Si", 0.1688, 0.8303, 0.6087], ["Si", 0.0054, 0.9982, 0.6083], ["Si", 0.1636, 0.3335, 0.6115], ["Si", 0.3342, 0.6671, 0.6093], ["Si", 0.3329, 0.167, 0.6055], ["Si", 0.4997, 0.4991, 0.611], ["Si", 0.6672, 0.8355, 0.6108], ["Si", 0.5022, 0.0071, 0.6103], ["Si", 0.6634, 0.3343, 0.6093], ["Si", 0.8368, 0.6697, 0.6109], ["Si", 0.8333, 0.1701, 0.6088], ["C", 0.1673, 0.6641, 0.5947], ["C", 0.3342, 0.9998, 0.5946], ["C", 0.1662, 0.1694, 0.595], ["C", 0.3328, 0.4987, 0.5964], ["C", 0.5013, 0.8371, 0.5961], ["C", 0.4998, 0.3356, 0.5944], ["C", 0.6672, 0.6679, 0.5966], ["C", 0.8358, 0.0009, 0.5962], ["C", 0.6669, 0.1695, 0.5948], ["C", 0.8323, 0.5011, 0.5961], ["C", 0.002, 0.8319, 0.5946], ["C", 0.0004, 0.3339, 0.5951], ["Si", 0.1666, 0.6658, 0.5533], ["Si", 0.3337, 1.0, 0.5529], ["Si", 0.1666, 0.1676, 0.553], ["Si", 0.333, 0.4996, 0.554], ["Si", 0.5003, 0.8341, 0.5539], ["Si", 0.5, 0.3339, 0.5528], ["Si", 0.6666, 0.6669, 0.5542], ["Si", 0.8334, 0.9998, 0.5537], ["Si", 0.6667, 0.1672, 0.5533], ["Si", 0.8331, 0.5003, 0.5539], ["Si", 0.9998, 0.8324, 0.5532], ["Si", 0.0004, 0.3337, 0.5535], ["C", 0.1667, 0.5, 0.5393], ["C", 0.3333, 0.8333, 0.5393], ["C", 0.1667, 1.0, 0.5393], ["C", 0.3333, 0.3333, 0.5393], ["C", 0.5, 0.6667, 0.5393], ["C", 0.5, 0.1667, 0.5393], ["C", 0.6667, 0.5, 0.5393], ["C", 0.8333, 0.8333, 0.5393], ["C", 0.6667, 1.0, 0.5393], ["C", 0.8333, 0.3333, 0.5393], ["C", 0.0, 0.6667, 0.5393], ["C", 0.0, 0.1667, 0.5393], ["Si", 0.1667, 0.5, 0.4972], ["Si", 0.3333, 0.8333, 0.4972], ["Si", 0.1667, 1.0, 0.4972], ["Si", 0.3333, 0.3333, 0.4972], ["Si", 0.5, 0.6667, 0.4972], ["Si", 0.5, 0.1667, 0.4972], ["Si", 0.6667, 0.5, 0.4972], ["Si", 0.8333, 0.8333, 0.4972], ["Si", 0.6667, 1.0, 0.4972], ["Si", 0.8333, 0.3333, 0.4972], ["Si", 0.0, 0.6667, 0.4972], ["Si", 0.0, 0.1667, 0.4972], ["C", 0.1667, 0.6667, 0.4832], ["C", 0.3333, 0.0, 0.4832], ["C", 0.1667, 0.1667, 0.4832], ["C", 0.3333, 0.5, 0.4832], ["C", 0.5, 0.8333, 0.4832], ["C", 0.5, 0.3333, 0.4832], ["C", 0.6667, 0.6667, 0.4832], ["C", 0.8333, 0.0, 0.4832], ["C", 0.6667, 0.1667, 0.4832], ["C", 0.8333, 0.5, 0.4832], ["C", 0.0, 0.8333, 0.4832], ["C", 0.0, 0.3333, 0.4832], ["Si", 0.1667, 0.6667, 0.4413], ["Si", 0.3333, 0.0, 0.4413], ["Si", 0.1667, 0.1667, 0.4413], ["Si", 0.3333, 0.5, 0.4413], ["Si", 0.5, 0.8333, 0.4413], ["Si", 0.5, 0.3333, 0.4413], ["Si", 0.6667, 0.6667, 0.4413], ["Si", 0.8333, 0.0, 0.4413], ["Si", 0.6667, 0.1667, 0.4413], ["Si", 0.8333, 0.5, 0.4413], ["Si", 0.0, 0.8333, 0.4413], ["Si", 0.0, 0.3333, 0.4413], ["C", 1.0, 0.5, 0.4274], ["C", 0.1667, 0.8333, 0.4274], ["C", 0.0, 0.0, 0.4274], ["C", 0.1667, 0.3333, 0.4274], ["C", 0.3333, 0.6667, 0.4274], ["C", 0.3333, 0.1667, 0.4274], ["C", 0.5, 0.5, 0.4274], ["C", 0.6667, 0.8333, 0.4274], ["C", 0.5, 1.0, 0.4274], ["C", 0.6667, 0.3333, 0.4274], ["C", 0.8333, 0.6667, 0.4274], ["C", 0.8333, 0.1667, 0.4274], ["Si", 1.0, 0.5, 0.3853], ["Si", 0.1667, 0.8333, 0.3853], ["Si", 0.0, 0.0, 0.3853], ["Si", 0.1667, 0.3333, 0.3853], ["Si", 0.3333, 0.6667, 0.3853], ["Si", 0.3333, 0.1667, 0.3853], ["Si", 0.5, 0.5, 0.3853], ["Si", 0.6667, 0.8333, 0.3853], ["Si", 0.5, 1.0, 0.3853], ["Si", 0.6667, 0.3333, 0.3853], ["Si", 0.8333, 0.6667, 0.3853], ["Si", 0.8333, 0.1667, 0.3853], ["C", 0.1667, 0.6667, 0.3713], ["C", 0.3333, 0.0, 0.3713], ["C", 0.1667, 0.1667, 0.3713], ["C", 0.3333, 0.5, 0.3713], ["C", 0.5, 0.8333, 0.3713], ["C", 0.5, 0.3333, 0.3713], ["C", 0.6667, 0.6667, 0.3713], ["C", 0.8333, 0.0, 0.3713], ["C", 0.6667, 0.1667, 0.3713], ["C", 0.8333, 0.5, 0.3713], ["C", 0.0, 0.8333, 0.3713], ["C", 0.0, 0.3333, 0.3713], ["H", 0.1667, 0.6667, 0.3475], ["H", 0.3333, 0.0, 0.3475], ["H", 0.1667, 0.1667, 0.3475], ["H", 0.3333, 0.5, 0.3475], ["H", 0.5, 0.8333, 0.3475], ["H", 0.5, 0.3333, 0.3475], ["H", 0.6667, 0.6667, 0.3475], ["H", 0.8333, 0.0, 0.3475], ["H", 0.6667, 0.1667, 0.3475], ["H", 0.8333, 0.5, 0.3475], ["H", 0.0, 0.8333, 0.3475], ["H", 0.0, 0.3333, 0.3475], ["Si", 0.0068, 0.5047, 0.9983], ["Si", 0.1695, 0.8411, 0.0016], ["Si", 0.0038, 0.001, 0.9993], ["Si", 0.1634, 0.3314, 0.0006], ["Si", 0.3335, 0.6696, 0.9987], ["Si", 0.3351, 0.1721, 0.0017], ["Si", 0.5001, 0.5052, 0.999], ["Si", 0.6705, 0.8397, 0.998], ["Si", 0.5019, 0.0049, 0.0031], ["Si", 0.6676, 0.3369, 0.9983], ["Si", 0.8341, 0.6699, 0.9989], ["Si", 0.8367, 0.1737, 0.9992], ["C", 0.169, 0.6717, 0.0129], ["C", 0.335, 0.0052, 0.0156], ["C", 0.1679, 0.1674, 0.0147], ["C", 0.3322, 0.503, 0.0133], ["C", 0.5009, 0.835, 0.0131], ["C", 0.502, 0.3385, 0.0134], ["C", 0.6678, 0.6712, 0.013], ["C", 0.8367, 0.0048, 0.0128], ["C", 0.6688, 0.171, 0.014], ["C", 0.8374, 0.5029, 0.0122], ["C", 0.001, 0.8344, 0.0141], ["C", 0.0011, 0.3388, 0.0141], ["Si", 0.1665, 0.6668, 0.0558], ["Si", 0.3333, 0.001, 0.0571], ["Si", 0.1667, 0.1666, 0.0563], ["Si", 0.3333, 0.5008, 0.0556], ["Si", 0.5003, 0.8328, 0.0558], ["Si", 0.5006, 0.3346, 0.0558], ["Si", 0.667, 0.6677, 0.0553], ["Si", 0.8339, 0.0007, 0.0553], ["Si", 0.6676, 0.1679, 0.056], ["Si", 0.8343, 0.5003, 0.0551], ["Si", 0.9997, 0.8333, 0.056], ["Si", 0.9998, 0.3345, 0.0559], ["C", 0.1667, 0.5, 0.0698], ["C", 0.3333, 0.8333, 0.0698], ["C", 0.1667, 1.0, 0.0698], ["C", 0.3333, 0.3333, 0.0698], ["C", 0.5, 0.6667, 0.0698], ["C", 0.5, 0.1667, 0.0698], ["C", 0.6667, 0.5, 0.0698], ["C", 0.8333, 0.8333, 0.0698], ["C", 0.6667, 1.0, 0.0698], ["C", 0.8333, 0.3333, 0.0698], ["C", 0.0, 0.6667, 0.0698], ["C", 0.0, 0.1667, 0.0698], ["Si", 0.1667, 0.5, 0.1119], ["Si", 0.3333, 0.8333, 0.1119], ["Si", 0.1667, 1.0, 0.1119], ["Si", 0.3333, 0.3333, 0.1119], ["Si", 0.5, 0.6667, 0.1119], ["Si", 0.5, 0.1667, 0.1119], ["Si", 0.6667, 0.5, 0.1119], ["Si", 0.8333, 0.8333, 0.1119], ["Si", 0.6667, 1.0, 0.1119], ["Si", 0.8333, 0.3333, 0.1119], ["Si", 0.0, 0.6667, 0.1119], ["Si", 0.0, 0.1667, 0.1119], ["C", 0.1667, 0.6667, 0.126], ["C", 0.3333, 0.0, 0.126], ["C", 0.1667, 0.1667, 0.126], ["C", 0.3333, 0.5, 0.126], ["C", 0.5, 0.8333, 0.126], ["C", 0.5, 0.3333, 0.126], ["C", 0.6667, 0.6667, 0.126], ["C", 0.8333, 0.0, 0.126], ["C", 0.6667, 0.1667, 0.126], ["C", 0.8333, 0.5, 0.126], ["C", 0.0, 0.8333, 0.126], ["C", 0.0, 0.3333, 0.126], ["Si", 0.1667, 0.6667, 0.1679], ["Si", 0.3333, 0.0, 0.1679], ["Si", 0.1667, 0.1667, 0.1679], ["Si", 0.3333, 0.5, 0.1679], ["Si", 0.5, 0.8333, 0.1679], ["Si", 0.5, 0.3333, 0.1679], ["Si", 0.6667, 0.6667, 0.1679], ["Si", 0.8333, 0.0, 0.1679], ["Si", 0.6667, 0.1667, 0.1679], ["Si", 0.8333, 0.5, 0.1679], ["Si", 0.0, 0.8333, 0.1679], ["Si", 0.0, 0.3333, 0.1679], ["C", 1.0, 0.5, 0.1818], ["C", 0.1667, 0.8333, 0.1818], ["C", 0.0, 0.0, 0.1818], ["C", 0.1667, 0.3333, 0.1818], ["C", 0.3333, 0.6667, 0.1818], ["C", 0.3333, 0.1667, 0.1818], ["C", 0.5, 0.5, 0.1818], ["C", 0.6667, 0.8333, 0.1818], ["C", 0.5, 1.0, 0.1818], ["C", 0.6667, 0.3333, 0.1818], ["C", 0.8333, 0.6667, 0.1818], ["C", 0.8333, 0.1667, 0.1818], ["Si", 1.0, 0.5, 0.2239], ["Si", 0.1667, 0.8333, 0.2239], ["Si", 0.0, 0.0, 0.2239], ["Si", 0.1667, 0.3333, 0.2239], ["Si", 0.3333, 0.6667, 0.2239], ["Si", 0.3333, 0.1667, 0.2239], ["Si", 0.5, 0.5, 0.2239], ["Si", 0.6667, 0.8333, 0.2239], ["Si", 0.5, 1.0, 0.2239], ["Si", 0.6667, 0.3333, 0.2239], ["Si", 0.8333, 0.6667, 0.2239], ["Si", 0.8333, 0.1667, 0.2239], ["C", 0.1667, 0.6667, 0.2379], ["C", 0.3333, 0.0, 0.2379], ["C", 0.1667, 0.1667, 0.2379], ["C", 0.3333, 0.5, 0.2379], ["C", 0.5, 0.8333, 0.2379], ["C", 0.5, 0.3333, 0.2379], ["C", 0.6667, 0.6667, 0.2379], ["C", 0.8333, 0.0, 0.2379], ["C", 0.6667, 0.1667, 0.2379], ["C", 0.8333, 0.5, 0.2379], ["C", 0.0, 0.8333, 0.2379], ["C", 0.0, 0.3333, 0.2379], ["H", 0.1667, 0.6667, 0.2617], ["H", 0.3333, 0.0, 0.2617], ["H", 0.1667, 0.1667, 0.2617], ["H", 0.3333, 0.5, 0.2617], ["H", 0.5, 0.8333, 0.2617], ["H", 0.5, 0.3333, 0.2617], ["H", 0.6667, 0.6667, 0.2617], ["H", 0.8333, 0.0, 0.2617], ["H", 0.6667, 0.1667, 0.2617], ["H", 0.8333, 0.5, 0.2617], ["H", 0.0, 0.8333, 0.2617], ["H", 0.0, 0.3333, 0.2617], ["O", 0.0621, 0.8388, 0.8772], ["Dy", 0.9427, 0.2717, 0.7387], ["Dy", 0.5132, 0.7205, 0.858], ["O", 0.5397, 0.7322, 0.9049], ["Dy", 0.9269, 0.0837, 0.675], ["Dy", 0.7342, 0.1574, 0.863], ["O", 0.014, 0.9931, 0.9636], ["Dy", 0.045, 0.8198, 0.7937], ["O", 0.1935, 0.8712, 0.9644], ["O", 0.0843, 0.19, 0.7109], ["O", 0.0313, 0.4676, 0.8249], ["Dy", 0.4168, 0.2263, 0.6728], ["O", 0.5097, 0.9346, 0.8589], ["O", 0.2096, 0.4793, 0.9162], ["O", 0.9267, 0.379, 0.885], ["O", 0.8278, 0.1734, 0.6449], ["O", 0.5818, 0.5689, 0.8455], ["O", 0.727, 0.1064, 0.9109], ["O", 0.3212, 0.0018, 0.7834], ["O", 0.641, 0.3256, 0.6452], ["Dy", 0.4764, 0.8456, 0.6756], ["O", 0.4921, 0.5048, 0.9629], ["O", 0.5604, 0.7468, 0.7066], ["Si", 0.1899, 0.6151, 0.8217], ["O", 0.8677, 0.8726, 0.6984], ["O", 0.336, 0.6662, 0.6458], ["O", 0.6634, 0.8382, 0.6474], ["Si", 0.1867, 0.5912, 0.9365], ["O", 0.927, 0.1318, 0.8523], ["Dy", 0.5488, 0.9069, 0.928], ["O", 0.9576, 0.4336, 0.7028], ["O", 0.8519, 0.3996, 0.7598], ["Dy", 0.9107, 0.5661, 0.8641], ["O", 0.0707, 0.0191, 0.8133], ["O", 0.8351, 0.6755, 0.963], ["O", 0.8484, 0.6855, 0.6471], ["O", 0.5598, 0.233, 0.7072], ["O", 0.2847, 0.7334, 0.7062], ["Dy", 0.4887, 0.349, 0.8615], ["Dy", 0.5428, 0.3902, 0.7413], ["Dy", 0.7542, 0.2786, 0.6794], ["O", 0.8331, 0.568, 0.9087], ["O", 0.1721, 0.7573, 0.8286], ["Si", 0.3427, 0.0147, 0.9513], ["O", 0.7281, 0.5481, 0.713], ["O", 0.1206, 0.1914, 0.9026], ["O", 0.1491, 0.3113, 0.9655], ["O", 0.7004, 0.35, 0.8529], ["O", 0.8417, 0.1883, 0.9633], ["O", 0.2771, 0.6045, 0.8512], ["Dy", 0.6682, 0.6574, 0.6779], ["O", 0.1771, 0.8269, 0.644], ["O", 0.7839, 0.1139, 0.7058], ["Dy", 0.6595, 0.6354, 0.9269], ["O", 0.3372, 0.1572, 0.9636], ["Si", 0.2371, 0.3056, 0.7258], ["Dy", 0.1186, 0.371, 0.8686], ["O", 0.559, 0.3604, 0.7913], ["Dy", 0.6613, 0.6304, 0.8005], ["Dy", 0.0561, 0.8608, 0.6765], ["O", 0.6263, 0.8248, 0.8141], ["Dy", 0.288, 0.8888, 0.8718], ["Dy", 0.1618, 0.5122, 0.677], ["Dy", 0.822, 0.3517, 0.9303], ["Dy", 0.7494, 0.8837, 0.7384], ["O", 0.8601, 0.6107, 0.8137], ["O", 0.7007, 0.1312, 0.8121], ["Dy", 0.8516, 0.0138, 0.808], ["O", 0.5035, 0.4881, 0.6469], ["O", 0.5045, 0.0226, 0.6464], ["Dy", 0.7661, 0.3661, 0.8044], ["O", 0.0875, 0.7905, 0.746], ["O", 0.173, 0.7041, 0.9146], ["O", 0.6666, 0.8494, 0.9616], ["O", 0.8408, 0.8203, 0.7773], ["O", 0.2902, 0.657, 0.7921], ["O", 0.2877, 0.2579, 0.7559], ["O", 0.4955, 0.895, 0.7544], ["Dy", 0.3059, 0.3411, 0.9326], ["O", 0.8656, 0.0851, 0.7643], ["Dy", 0.316, 0.9397, 0.7356], ["Dy", 0.9192, 0.0703, 0.9311], ["O", 0.6681, 0.3362, 0.9626], ["Dy", 0.4887, 0.9362, 0.802], ["Dy", 0.9245, 0.5781, 0.7312], ["O", 0.2013, 0.4384, 0.731], ["Dy", 0.0989, 0.0577, 0.8629], ["O", 0.3793, 0.3662, 0.7043], ["O", 0.4802, 0.0064, 0.9662], ["O", 0.4948, 0.4232, 0.9046], ["O", 0.9978, 0.4936, 0.6457], ["O", 0.2597, 0.0248, 0.6956], ["O", 0.3672, 0.0043, 0.9168], ["Dy", 0.3864, 0.6574, 0.746], ["O", 0.0327, 0.5145, 0.9596], ["O", 0.1506, 0.3273, 0.6478], ["O", 0.0271, 1.0, 0.6442], ["O", 0.5446, 0.5928, 0.758], ["Dy", 0.3044, 0.185, 0.8025], ["O", 0.8557, 0.8629, 0.9119], ["Dy", 0.002, 0.7866, 0.9264], ["O", 0.2612, 0.2978, 0.8431], ["O", 0.3216, 0.6744, 0.9613], ["O", 0.3299, 0.0943, 0.8512]]}, "structure_after_r2scan": {"lattice_angstrom": [[9.228, 5.328, 0.0], [-9.228, 5.328, 0.0], [0.0, 0.0, 44.985]], "sites_fractional": [["Si", 0.9954, 0.4955, 0.6106], ["Si", 0.1672, 0.8289, 0.6085], ["Si", 0.0041, 0.9955, 0.6093], ["Si", 0.1647, 0.3354, 0.6112], ["Si", 0.3313, 0.6639, 0.6103], ["Si", 0.3318, 0.1664, 0.5996], ["Si", 0.4962, 0.4984, 0.6101], ["Si", 0.6656, 0.8314, 0.6114], ["Si", 0.5022, 0.0032, 0.6115], ["Si", 0.6615, 0.3307, 0.6095], ["Si", 0.8341, 0.6655, 0.6104], ["Si", 0.8345, 0.1671, 0.6089], ["C", 0.1647, 0.662, 0.5955], ["C", 0.3348, 0.9996, 0.5951], ["C", 0.1648, 0.1672, 0.5954], ["C", 0.3318, 0.4989, 0.5957], ["C", 0.4995, 0.8342, 0.5971], ["C", 0.4986, 0.3339, 0.5942], ["C", 0.666, 0.6659, 0.5964], ["C", 0.8349, 0.9976, 0.5966], ["C", 0.6661, 0.1661, 0.5955], ["C", 0.8299, 0.4976, 0.5961], ["C", 0.0007, 0.8304, 0.5949], ["C", 0.9995, 0.3325, 0.5951], ["Si", 0.1655, 0.6646, 0.5537], ["Si", 0.3341, 0.9994, 0.5523], ["Si", 0.1655, 0.1672, 0.5525], ["Si", 0.3327, 0.5003, 0.5539], ["Si", 0.5004, 0.8336, 0.5543], ["Si", 0.5005, 0.3344, 0.5521], ["Si", 0.6664, 0.667, 0.5541], ["Si", 0.8331, 0.9986, 0.554], ["Si", 0.6669, 0.1665, 0.5536], ["Si", 0.8331, 0.4994, 0.5539], ["Si", 0.9991, 0.8318, 0.5533], ["Si", 0.0003, 0.3341, 0.5536], ["C", 0.1667, 0.5, 0.5393], ["C", 0.3333, 0.8333, 0.5393], ["C", 0.1667, 1.0, 0.5393], ["C", 0.3333, 0.3333, 0.5393], ["C", 0.5, 0.6667, 0.5393], ["C", 0.5, 0.1667, 0.5393], ["C", 0.6667, 0.5, 0.5393], ["C", 0.8333, 0.8333, 0.5393], ["C", 0.6667, 1.0, 0.5393], ["C", 0.8333, 0.3333, 0.5393], ["C", 0.0, 0.6667, 0.5393], ["C", 0.0, 0.1667, 0.5393], ["Si", 0.1667, 0.5, 0.4972], ["Si", 0.3333, 0.8333, 0.4972], ["Si", 0.1667, 1.0, 0.4972], ["Si", 0.3333, 0.3333, 0.4972], ["Si", 0.5, 0.6667, 0.4972], ["Si", 0.5, 0.1667, 0.4972], ["Si", 0.6667, 0.5, 0.4972], ["Si", 0.8333, 0.8333, 0.4972], ["Si", 0.6667, 1.0, 0.4972], ["Si", 0.8333, 0.3333, 0.4972], ["Si", 0.0, 0.6667, 0.4972], ["Si", 0.0, 0.1667, 0.4972], ["C", 0.1667, 0.6667, 0.4832], ["C", 0.3333, 0.0, 0.4832], ["C", 0.1667, 0.1667, 0.4832], ["C", 0.3333, 0.5, 0.4832], ["C", 0.5, 0.8333, 0.4832], ["C", 0.5, 0.3333, 0.4832], ["C", 0.6667, 0.6667, 0.4832], ["C", 0.8333, 0.0, 0.4832], ["C", 0.6667, 0.1667, 0.4832], ["C", 0.8333, 0.5, 0.4832], ["C", 0.0, 0.8333, 0.4832], ["C", 0.0, 0.3333, 0.4832], ["Si", 0.1667, 0.6667, 0.4413], ["Si", 0.3333, 0.0, 0.4413], ["Si", 0.1667, 0.1667, 0.4413], ["Si", 0.3333, 0.5, 0.4413], ["Si", 0.5, 0.8333, 0.4413], ["Si", 0.5, 0.3333, 0.4413], ["Si", 0.6667, 0.6667, 0.4413], ["Si", 0.8333, 0.0, 0.4413], ["Si", 0.6667, 0.1667, 0.4413], ["Si", 0.8333, 0.5, 0.4413], ["Si", 0.0, 0.8333, 0.4413], ["Si", 0.0, 0.3333, 0.4413], ["C", 1.0, 0.5, 0.4274], ["C", 0.1667, 0.8333, 0.4274], ["C", 0.0, 0.0, 0.4274], ["C", 0.1667, 0.3333, 0.4274], ["C", 0.3333, 0.6667, 0.4274], ["C", 0.3333, 0.1667, 0.4274], ["C", 0.5, 0.5, 0.4274], ["C", 0.6667, 0.8333, 0.4274], ["C", 0.5, 1.0, 0.4274], ["C", 0.6667, 0.3333, 0.4274], ["C", 0.8333, 0.6667, 0.4274], ["C", 0.8333, 0.1667, 0.4274], ["Si", 1.0, 0.5, 0.3853], ["Si", 0.1667, 0.8333, 0.3853], ["Si", 0.0, 0.0, 0.3853], ["Si", 0.1667, 0.3333, 0.3853], ["Si", 0.3333, 0.6667, 0.3853], ["Si", 0.3333, 0.1667, 0.3853], ["Si", 0.5, 0.5, 0.3853], ["Si", 0.6667, 0.8333, 0.3853], ["Si", 0.5, 1.0, 0.3853], ["Si", 0.6667, 0.3333, 0.3853], ["Si", 0.8333, 0.6667, 0.3853], ["Si", 0.8333, 0.1667, 0.3853], ["C", 0.1667, 0.6667, 0.3713], ["C", 0.3333, 0.0, 0.3713], ["C", 0.1667, 0.1667, 0.3713], ["C", 0.3333, 0.5, 0.3713], ["C", 0.5, 0.8333, 0.3713], ["C", 0.5, 0.3333, 0.3713], ["C", 0.6667, 0.6667, 0.3713], ["C", 0.8333, 0.0, 0.3713], ["C", 0.6667, 0.1667, 0.3713], ["C", 0.8333, 0.5, 0.3713], ["C", 0.0, 0.8333, 0.3713], ["C", 0.0, 0.3333, 0.3713], ["H", 0.1667, 0.6667, 0.3475], ["H", 0.3333, 0.0, 0.3475], ["H", 0.1667, 0.1667, 0.3475], ["H", 0.3333, 0.5, 0.3475], ["H", 0.5, 0.8333, 0.3475], ["H", 0.5, 0.3333, 0.3475], ["H", 0.6667, 0.6667, 0.3475], ["H", 0.8333, 0.0, 0.3475], ["H", 0.6667, 0.1667, 0.3475], ["H", 0.8333, 0.5, 0.3475], ["H", 0.0, 0.8333, 0.3475], ["H", 0.0, 0.3333, 0.3475], ["Si", 0.0048, 0.5001, 0.9985], ["Si", 0.1648, 0.8349, 0.002], ["Si", 0.0041, 0.0032, 0.0], ["Si", 0.1657, 0.335, 0.0021], ["Si", 0.3329, 0.6646, 0.9994], ["Si", 0.3338, 0.1671, 0.0022], ["Si", 0.4956, 0.498, 0.9995], ["Si", 0.6705, 0.8383, 0.998], ["Si", 0.4969, 0.9999, 0.0003], ["Si", 0.6665, 0.335, 0.9979], ["Si", 0.8337, 0.6685, 0.9982], ["Si", 0.8376, 0.1691, 0.9996], ["C", 0.1675, 0.6675, 0.013], ["C", 0.333, 1.0, 0.0152], ["C", 0.169, 0.1686, 0.0149], ["C", 0.3338, 0.5026, 0.0148], ["C", 0.4997, 0.8336, 0.0122], ["C", 0.5011, 0.3339, 0.0138], ["C", 0.666, 0.6676, 0.0123], ["C", 0.8355, 0.0017, 0.0137], ["C", 0.6659, 0.1665, 0.0124], ["C", 0.8363, 0.5011, 0.0119], ["C", 0.9988, 0.8332, 0.0141], ["C", 0.9993, 0.3358, 0.0148], ["Si", 0.1662, 0.6659, 0.0557], ["Si", 0.3334, 0.0001, 0.0567], ["Si", 0.167, 0.1669, 0.0564], ["Si", 0.3339, 0.5009, 0.0561], ["Si", 0.5001, 0.8331, 0.0553], ["Si", 0.5005, 0.3336, 0.0558], ["Si", 0.6667, 0.667, 0.055], ["Si", 0.8336, 0.0, 0.0555], ["Si", 0.6664, 0.1666, 0.0552], ["Si", 0.8342, 0.4999, 0.0549], ["Si", 0.999, 0.8329, 0.0559], ["Si", 0.9993, 0.334, 0.0562], ["C", 0.1667, 0.5, 0.0698], ["C", 0.3333, 0.8333, 0.0698], ["C", 0.1667, 1.0, 0.0698], ["C", 0.3333, 0.3333, 0.0698], ["C", 0.5, 0.6667, 0.0698], ["C", 0.5, 0.1667, 0.0698], ["C", 0.6667, 0.5, 0.0698], ["C", 0.8333, 0.8333, 0.0698], ["C", 0.6667, 1.0, 0.0698], ["C", 0.8333, 0.3333, 0.0698], ["C", 0.0, 0.6667, 0.0698], ["C", 0.0, 0.1667, 0.0698], ["Si", 0.1667, 0.5, 0.1119], ["Si", 0.3333, 0.8333, 0.1119], ["Si", 0.1667, 1.0, 0.1119], ["Si", 0.3333, 0.3333, 0.1119], ["Si", 0.5, 0.6667, 0.1119], ["Si", 0.5, 0.1667, 0.1119], ["Si", 0.6667, 0.5, 0.1119], ["Si", 0.8333, 0.8333, 0.1119], ["Si", 0.6667, 1.0, 0.1119], ["Si", 0.8333, 0.3333, 0.1119], ["Si", 0.0, 0.6667, 0.1119], ["Si", 0.0, 0.1667, 0.1119], ["C", 0.1667, 0.6667, 0.126], ["C", 0.3333, 0.0, 0.126], ["C", 0.1667, 0.1667, 0.126], ["C", 0.3333, 0.5, 0.126], ["C", 0.5, 0.8333, 0.126], ["C", 0.5, 0.3333, 0.126], ["C", 0.6667, 0.6667, 0.126], ["C", 0.8333, 0.0, 0.126], ["C", 0.6667, 0.1667, 0.126], ["C", 0.8333, 0.5, 0.126], ["C", 0.0, 0.8333, 0.126], ["C", 0.0, 0.3333, 0.126], ["Si", 0.1667, 0.6667, 0.1679], ["Si", 0.3333, 0.0, 0.1679], ["Si", 0.1667, 0.1667, 0.1679], ["Si", 0.3333, 0.5, 0.1679], ["Si", 0.5, 0.8333, 0.1679], ["Si", 0.5, 0.3333, 0.1679], ["Si", 0.6667, 0.6667, 0.1679], ["Si", 0.8333, 0.0, 0.1679], ["Si", 0.6667, 0.1667, 0.1679], ["Si", 0.8333, 0.5, 0.1679], ["Si", 0.0, 0.8333, 0.1679], ["Si", 0.0, 0.3333, 0.1679], ["C", 1.0, 0.5, 0.1818], ["C", 0.1667, 0.8333, 0.1818], ["C", 0.0, 0.0, 0.1818], ["C", 0.1667, 0.3333, 0.1818], ["C", 0.3333, 0.6667, 0.1818], ["C", 0.3333, 0.1667, 0.1818], ["C", 0.5, 0.5, 0.1818], ["C", 0.6667, 0.8333, 0.1818], ["C", 0.5, 1.0, 0.1818], ["C", 0.6667, 0.3333, 0.1818], ["C", 0.8333, 0.6667, 0.1818], ["C", 0.8333, 0.1667, 0.1818], ["Si", 1.0, 0.5, 0.2239], ["Si", 0.1667, 0.8333, 0.2239], ["Si", 0.0, 0.0, 0.2239], ["Si", 0.1667, 0.3333, 0.2239], ["Si", 0.3333, 0.6667, 0.2239], ["Si", 0.3333, 0.1667, 0.2239], ["Si", 0.5, 0.5, 0.2239], ["Si", 0.6667, 0.8333, 0.2239], ["Si", 0.5, 1.0, 0.2239], ["Si", 0.6667, 0.3333, 0.2239], ["Si", 0.8333, 0.6667, 0.2239], ["Si", 0.8333, 0.1667, 0.2239], ["C", 0.1667, 0.6667, 0.2379], ["C", 0.3333, 0.0, 0.2379], ["C", 0.1667, 0.1667, 0.2379], ["C", 0.3333, 0.5, 0.2379], ["C", 0.5, 0.8333, 0.2379], ["C", 0.5, 0.3333, 0.2379], ["C", 0.6667, 0.6667, 0.2379], ["C", 0.8333, 0.0, 0.2379], ["C", 0.6667, 0.1667, 0.2379], ["C", 0.8333, 0.5, 0.2379], ["C", 0.0, 0.8333, 0.2379], ["C", 0.0, 0.3333, 0.2379], ["H", 0.1667, 0.6667, 0.2617], ["H", 0.3333, 0.0, 0.2617], ["H", 0.1667, 0.1667, 0.2617], ["H", 0.3333, 0.5, 0.2617], ["H", 0.5, 0.8333, 0.2617], ["H", 0.5, 0.3333, 0.2617], ["H", 0.6667, 0.6667, 0.2617], ["H", 0.8333, 0.0, 0.2617], ["H", 0.6667, 0.1667, 0.2617], ["H", 0.8333, 0.5, 0.2617], ["H", 0.0, 0.8333, 0.2617], ["H", 0.0, 0.3333, 0.2617], ["O", 0.0324, 0.7486, 0.8657], ["Dy", 0.8965, 0.2001, 0.7381], ["Dy", 0.507, 0.6695, 0.863], ["O", 0.5748, 0.6977, 0.9088], ["Dy", 0.8698, 0.0203, 0.675], ["Dy", 0.7116, 0.1018, 0.8658], ["O", 0.0197, 0.0106, 0.9644], ["Dy", 0.0174, 0.7548, 0.8047], ["O", 0.1767, 0.8544, 0.9648], ["O", 0.0456, 0.1334, 0.7099], ["O", 0.0252, 0.4481, 0.8314], ["Dy", 0.4067, 0.1624, 0.6743], ["O", 0.494, 0.8763, 0.8734], ["O", 0.2042, 0.4579, 0.9155], ["O", 0.8988, 0.321, 0.8859], ["O", 0.8313, 0.1646, 0.6449], ["O", 0.5684, 0.5107, 0.8501], ["O", 0.7025, 0.0635, 0.9144], ["O", 0.3223, 0.9808, 0.7848], ["O", 0.6308, 0.3173, 0.6451], ["Dy", 0.4672, 0.8252, 0.6788], ["O", 0.4768, 0.4805, 0.9638], ["O", 0.545, 0.7072, 0.7065], ["Si", 0.1923, 0.5646, 0.8222], ["O", 0.8509, 0.8272, 0.6987], ["O", 0.3298, 0.6605, 0.6469], ["O", 0.665, 0.8316, 0.6486], ["Si", 0.1849, 0.5659, 0.9379], ["O", 0.8997, 0.0762, 0.8527], ["Dy", 0.5205, 0.85, 0.9268], ["O", 0.943, 0.4085, 0.7056], ["O", 0.8194, 0.3287, 0.7626], ["Dy", 0.8741, 0.4976, 0.863], ["O", 0.0424, 0.9671, 0.8155], ["O", 0.8372, 0.6732, 0.962], ["O", 0.8442, 0.6751, 0.6467], ["O", 0.5655, 0.2276, 0.7063], ["O", 0.27, 0.6982, 0.7072], ["Dy", 0.4538, 0.2837, 0.8642], ["Dy", 0.5097, 0.3509, 0.7408], ["Dy", 0.7598, 0.2742, 0.6769], ["O", 0.8251, 0.5231, 0.9098], ["O", 0.2259, 0.735, 0.8242], ["Si", 0.3183, 0.9974, 0.9498], ["O", 0.716, 0.5386, 0.7198], ["O", 0.0921, 0.1652, 0.9031], ["O", 0.1616, 0.3425, 0.967], ["O", 0.6623, 0.2811, 0.854], ["O", 0.8514, 0.1807, 0.9638], ["O", 0.2797, 0.5494, 0.851], ["Dy", 0.6572, 0.6226, 0.6774], ["O", 0.1845, 0.8374, 0.6437], ["O", 0.7478, 0.0881, 0.7025], ["Dy", 0.6402, 0.5501, 0.9292], ["O", 0.3296, 0.1451, 0.9645], ["Si", 0.2038, 0.2527, 0.7227], ["Dy", 0.1004, 0.3291, 0.8698], ["O", 0.5244, 0.3177, 0.7907], ["Dy", 0.628, 0.5687, 0.8041], ["Dy", 0.0446, 0.8396, 0.6759], ["O", 0.6003, 0.7689, 0.8188], ["Dy", 0.269, 0.8439, 0.8718], ["Dy", 0.1502, 0.4905, 0.678], ["Dy", 0.8097, 0.3081, 0.9314], ["Dy", 0.73, 0.7811, 0.7413], ["O", 0.8226, 0.5357, 0.8145], ["O", 0.6679, 0.0687, 0.8146], ["Dy", 0.8204, 0.955, 0.8081], ["O", 0.4957, 0.4857, 0.6456], ["O", 0.4969, 0.0126, 0.6481], ["Dy", 0.7073, 0.292, 0.8046], ["O", 0.0652, 0.7218, 0.7577], ["O", 0.1901, 0.6912, 0.9159], ["O", 0.6743, 0.8565, 0.9618], ["O", 0.8187, 0.7555, 0.7843], ["O", 0.254, 0.5535, 0.7903], ["O", 0.2535, 0.2199, 0.755], ["O", 0.4469, 0.832, 0.7574], ["Dy", 0.2704, 0.2937, 0.9342], ["O", 0.8178, 0.0009, 0.7616], ["Dy", 0.2759, 0.8765, 0.7408], ["Dy", 0.8856, 0.0181, 0.9307], ["O", 0.6675, 0.3399, 0.9618], ["Dy", 0.4548, 0.8818, 0.803], ["Dy", 0.8967, 0.5242, 0.7386], ["O", 0.1834, 0.3959, 0.7246], ["Dy", 0.0645, 0.0045, 0.8664], ["O", 0.3485, 0.2987, 0.7024], ["O", 0.4618, 0.9898, 0.9625], ["O", 0.4643, 0.3568, 0.9078], ["O", 0.9859, 0.4846, 0.6467], ["O", 0.2491, 0.9765, 0.7], ["O", 0.2952, 0.9857, 0.9149], ["Dy", 0.3576, 0.6037, 0.7458], ["O", 0.0298, 0.5071, 0.9595], ["O", 0.1584, 0.3337, 0.6469], ["O", 0.0253, 0.9954, 0.6456], ["O", 0.5308, 0.5609, 0.7591], ["Dy", 0.2678, 0.1373, 0.8031], ["O", 0.9197, 0.8674, 0.9046], ["Dy", 0.9998, 0.7398, 0.9244], ["O", 0.2355, 0.2436, 0.8454], ["O", 0.3233, 0.66, 0.9617], ["O", 0.3072, 0.0412, 0.85]]}, "definitions": "The barrier for holes is the channel's valence edge less the insulator's, and that for electrons is the insulator's conduction edge less the channel's. By our own rule, the glass's valence edge passes over one filled level for every 20 anions, which in oxides usually puts it 0.2 to 0.7 eV under the highest, and with nitrogen can put it further. Its conduction edge passes over up to as many empty levels that are spread over fewer than ten atoms.", "run_times": ["r²SCAN and HSE06 on the channel's crystal in our DFT code (8 atoms): 8 s on 16 vCPUs (Intel Xeon).", "melt, quench and vibrations of the glass with PET-MAD, 6 runs (102 atoms): 1,871 to 2,344 s each on 4 vCPUs (AMD EPYC, Intel Xeon).", "r²SCAN relaxation of the glass in our DFT code, 6 runs (102 atoms): 235 to 372 s each on 16 vCPUs (AMD EPYC, Intel Xeon).", "levels of the glass in our DFT code, once with HSE06 and twice with dielectric-dependent PBE0, 6 runs (102 atoms): 291 to 630 s each on 16 vCPUs (AMD EPYC, Intel Xeon).", "melt and quench of the insulator on the channel with PET-MAD, 10 runs (272 atoms): 1,136 to 2,006 s each on 16 vCPUs (AMD EPYC).", "r²SCAN relaxation of the stack in our DFT code, 10 runs (368 atoms): 207 to 500 s each on 16 vCPUs (Intel Xeon)."]}